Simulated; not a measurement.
{"formula": "BaMo3O10", "space_group": "P2_1/c", "property": "point defect", "of": {"defect": "interstitial Mo"}, "method": {"name": "DD-RSH-CAM supercell at one k-point, with the atoms held where r²SCAN left them after a search in PBEsol, and corrected for its size", "program": "VASP 6.6.1, with our DFT code for the band gap and the permittivities, and pydefect 0.10.1 for the correction"}, "notes": ["Charges from +6 to +2 were calculated, in a supercell of 112 atoms whose images lie 10.4 Å apart. There, at one mean-value k-point, away from Γ, VASP relaxed 15 defect structures with PBEsol, and then, with r²SCAN, the best at each charge that the defect held. A relaxation stops, often at its first step in the second functional, once it is predicted to gain under 4 meV more in the first or 8 meV in the second, and that gain is counted. One that runs out of steps may have up to 50 meV left. The size correction (after Kumagai and Oba) uses a static permittivity of 10 to 39 by axis.", "VASP then ran DD-RSH-CAM on five of the defect's structures and on the perfect cell, with the atoms held. Those are the states that were stable in r²SCAN or might become so, with any other spin that lay lowest in PBEsol but that neither of the two could hold, and the hybrid hasn't tested any other charge. The valence-band top is the perfect cell's highest level, moved by r²SCAN's step from its k-point to the true top, and the gap of 4.9 eV is DD-RSH-CAM's by our DFT code. DD-RSH-CAM's share of exact exchange falls from 100% at short range to 23% at long range, which is the inverse of the crystal's electronic permittivity, and is half way between at 0.4 Å. Where a band edge is made of d levels whose shell isn't full, DD-RSH-CAM's gap can be far too wide: by 1 to 3 eV in the monoxides from MnO to NiO (Liu et al., 2020, J. Phys.: Condens. Matter 32, 015502). In our tests it is 0.7 eV too wide in TiO₂, whose shell is empty, and in LiCoO₂, whose cobalt has no moment, it is 6.5 eV where HSE06 gives 4.2.", "Each charge's spin was chosen at a k-point that splits degenerate levels, and in PBEsol unless another came close there, so a higher one may be the true one. Only its likeliest places were calculated, so a lower one may have been missed. Only the nearest neighbours are listed, so longer bonds may be left out.", "The remaining notes are on the crystal's structure and ground state.", "The gap in r²SCAN is typically 20 to 30% too narrow, by our tests."], "caution": "Some of these results are doubtful; see the notes after them.", "structure": {"cell": {"a": 7.064, "b": 7.571, "c": 15.137, "beta": 106.35}, "sites": [["Ba", "4e", 0.1779, 0.1278, 0.3165], ["Mo", "4e", 0.2818, 0.137, 0.6002], ["Mo", "4e", 0.3296, 0.6473, 0.6348], ["Mo", "4e", 0.3479, 0.6276, 0.4148], ["O", "4e", 0.1069, 0.1468, 0.6607], ["O", "4e", 0.111, 0.6113, 0.6617], ["O", "4e", 0.1466, 0.1297, 0.4877], ["O", "4e", 0.189, 0.6152, 0.3066], ["O", "4e", 0.1961, 0.6359, 0.4909], ["O", "4e", 0.3439, 0.6128, 0.1195], ["O", "4e", 0.3663, 0.1205, 0.1149], ["O", "4e", 0.4332, 0.6394, 0.9157], ["O", "4e", 0.4318, 0.1128, 0.929], ["O", "4e", 0.4954, 0.135, 0.7577]], "relaxed_in": "r²SCAN", "starting_structure": "a calculated one from the Alexandria database"}, "values": {"host_band_gap_eV": 4.95, "stable_charges": null, "transition_levels": [{"charges": "+6/+5", "above_valence_band_eV": 1.76, "below_conduction_band_eV": 3.19}, {"charges": "+5/+2", "above_valence_band_eV": null, "below_conduction_band_eV": null}, {"charges": "+2/+1", "above_valence_band_eV": null, "below_conduction_band_eV": null}, {"charges": "+1/0", "above_valence_band_eV": null, "below_conduction_band_eV": null}]}, "ground_state": {"method": "r²SCAN", "program": "our DFT code", "energy_above_hull_meV_per_atom": 6, "magnetic_order": "none"}, "notes_on_the_results": {"notes": ["The study in r²SCAN has these doubts. The closed shell at a charge of +4 came out unstable beside a stable open one, from whose structure it wasn't started. So a lower form or spin of it may have been missed, and its energy and levels aren't settled. Whether a charge more negative than +1 is stable isn't known, since that turns on an energy that this method can't give. The hybrid ran only on its structures, so a level beside a charge of +4 isn't settled here either.", "As the Fermi level rises through the gap, the defect's charge seems to go from +6 to +5, then +2, then +1, then 0. (+6/+5) lies 1.76 eV above the valence-band top and 3.19 eV below the conduction-band bottom. (+5/+2) isn't settled, and came out 3.30 eV above the valence-band top and 1.65 eV below the conduction-band bottom. It takes more than one electron at once (negative U), and there the charge +4 lies 1.20 eV higher and +3 lies 0.13 eV higher. (+2/+1) isn't settled: at a charge of +1, a further electron may well be held like the one before it, but this method can't show by how much. (+1/0) isn't settled: at a charge of +1, a further electron may well be held like the one before it, but this method can't show by how much. It isn't known whether the defect can turn negative.", "Counting from the valence-band top, the study from r²SCAN's energies, in HSE06's gap of 3.8 eV, has (+6/+5) at 1.51 eV; (+5/+3) at 2.64 eV; (+3/+2) at 2.71 eV; (+2/+1) not settled; (+1/0) not settled. That puts (+6/+5) 2.25 eV, (+5/+3) 1.12 eV and (+3/+2) 1.05 eV below HSE06's conduction-band bottom. Not all of that study's levels are settled.", "At a charge of +5, with one unpaired electron and 80% of the atoms' spin on one Mo, it has 5 O at 1.73 to 2.06 Å. At a charge of +2, with two unpaired electrons and 83% of the atoms' spin on three Mo, it has 6 O at 1.88 to 2.17 Å. At a charge of +6, it has 5 O at 1.73 to 2.05 Å, and one O atom has moved 0.7 Å towards it.", "At a charge of +6, DD-RSH-CAM leaves a force of 3.4 eV/Å, net of any in the perfect cell, on an atom, so that state might gain up to some tenths of an eV by relaxing.", "Where Mo has a partly filled d or f shell, its levels are less sure, since its structures and spins come from semilocal functionals, and a hybrid too can misplace such a shell. At a charge of +6 the correction for the cell's size is 3.4 eV. It takes the charge as a point, and hasn't been tested here at so high a charge, so what rests on that state is less sure than usual."], "on_the_method": {"known_error": "This sort of defect wasn't checked systematically, but donors' levels deeper than 0.1 eV were 0.4 eV from measured ones on average, and anion vacancies' 0.2 eV."}}, "run_times": {"this_property": ["Our DFT code, r²SCAN DFPT permittivity and Born charges with their ground state (56 atoms, 24 k-points, further k-points of its own for the field's response): 52 s on 16 vCPUs (AMD EPYC).", "Our DFT code, RPA@r²SCAN dielectric matrix at one q-point with its ground state (56 atoms, 2 k-points, 3,240 empty bands, 100 eV screening cutoff): 5.2 min on 16 vCPUs (AMD EPYC).", "Our DFT code, DD-RSH-CAM single point (56 atoms, 18 k-points): 6.8 min on 32 vCPUs (Intel Xeon).", "Our DFT code, DD-RSH-CAM's screened stand-in single point with band energies (56 atoms, 18 k-points, bands at 2 k-points): 11 min on 32 vCPUs (AMD EPYC).", "Our DFT code, r²SCAN single point (56 atoms, 18 k-points): 12 s on 16 vCPUs (AMD EPYC).", "Our DFT code, HSE06 single point with band energies (56 atoms, 18 k-points, bands at 2 k-points): 11 min on 32 vCPUs (AMD EPYC).", "Our DFT code, r²SCAN single point with band energies (56 atoms, 24 k-points, bands at 4 k-points): 20 s on 16 vCPUs (AMD EPYC).", "Our DFT code, r²SCAN DFPT Γ-point phonons, permittivity and Born charges with their ground state (56 atoms, 24 k-points, further k-points of its own for the field's response): 6.3 min on 16 vCPUs (AMD EPYC).", "pydefect, finite-size charge corrections, 25 runs: 2 to 4 s each on 4 vCPUs, summing to 75 s.", "Its runs, timed or not, include those on the perfect crystal, and the semilocal search for the defect's structures."]}}